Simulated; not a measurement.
{"conductor": "Al3Sc (L12)", "space_group": "Pm-3m (221)", "shape": "a free-standing wire along [110]", "atoms_in_the_bare_cut's_repeat": "Al82Sc28", "nominal_diameter_nm_at_r²SCAN's_lattice": 2.03, "series": ["The wires of Al3Sc (L12) along [110]"], "about": "The ballistic conductance counts the channels that are open along the current, with the atoms at rest. It's the most that this perfect periodic structure could pass, with ideal contacts, and isn't a resistivity: a real line conducts far less once it's longer than a mean free path, and roughness can scatter its surface's states most.", "method": "Plane-wave PAW DFT in VASP, in r²SCAN, PBEsol and RPBE, at 450 eV, with the datasets Al and Sc_sv, about 11 Å of vacuum and no dipole correction. The structure is r²SCAN's, and in PBEsol and RPBE it's scaled evenly to that method's own bulk volume, without being relaxed again. The self-consistent run, which gives the work function, has a Gaussian smearing of 0.06 eV, and k-points that span 60 Å or more. In its fixed potential we took the bands and their slopes at 33 k-points in r²SCAN, on a mesh that is 3 times as fine near the Fermi level. Our own script then continued each level linearly across its cell of that mesh, found the chemical potential at 300 K, and averaged the number of open channels over the electrons' energies. The bulk's values are calculated likewise, along the same direction. The nominal diameter and cross-section are those of a cylinder that holds the conductor's atoms at the bulk's mean volume for an atom. The excess energy is at 0 K, over as much of the bulk crystal as its atoms make, with the rest as Sc metal. That is a lower bound, as the conductor may form a richer compound before it can stand beside that element. 1 fΩ m² is 10⁻¹⁵ Ω m², and one quantum is 77.5 µS.", "structure_found_by": "Of the round cuts of about this diameter through the crystal, we took the one that breaks the fewest bonds for its girth and keeps near the formula, by a count of bonds and not by DFT. It keeps r²SCAN's bulk lattice along its axis, in the shortest repeat. PBEsol relaxed all its atoms, both as cut and from a shaken start with no symmetry. The shaken one ended no lower, to within 25 meV, so r²SCAN then relaxed the other. Longer repeats and other packings weren't searched, so it needn't be the lowest form, and a real wire might reconstruct or break up. r²SCAN's relaxation has 0.1 eV of smearing, and k-points that span 40 Å or more. With those it also tried a start with parallel moments and one with mixed signs. No moment of 0.1 μB stayed that lowers the cell by 3 meV, so the final runs start with no spin.", "tests": "Our sums gave free electrons' exact conductance within 1% in one, two and three dimensions, but they can miscount at a node or a small gap, usually upwards, unless the mesh there is very fine. Several metals' bulk conductances are within about 1% of those that a second code, our DFT code, gave by another method, and CoSi's and CuAl2's within 3%. A finer mesh moved most tested bulks' by at most about 1%. In six wires, of Cu, Ru, Mo, NiAl, CoSi and NbAs, a cutoff of 600 eV, 5 Å more vacuum or denser k-points in the self-consistent run moved r²SCAN's conductance by at most 1.3%, its excess energy by 0.2% and its work function by 0.09 eV (2%). Two other settings matter more. ", "lab_check": "The conductance hasn't been checked against measurements. The work functions missed our check, on 24 clean faces of ten elements, in films of 1.5 nm or more, against Derry, Kern and Worth's recommended values (as arXiv:1902.07811 quotes them). On average r²SCAN's were 0.28 eV (5.9%) off, PBEsol's 0.20 eV (4.2%) and RPBE's 0.41 eV (8.7%), mostly too low, where our mark was 5%. Their changes between faces were 38 to 43% off, against a mark of 35%, though about 89% had the right sign.", "results": {"r²SCAN": {"ballistic_conductance_along": {"[110]": {"the_bulk's_per_fOhm_m2": 0.571, "over_the_bulk's": 0.522, "quanta_with_the_chemical_potential_shifted_by_eV": {"-0.2": 15.4, "-0.1": 15.0, "+0.2": 11.2}, "conductivity_over_the_bulk's_if_all_states_had_one_lifetime": 0.176}}, "the_bulk's_density_of_states": 0.291, "work_function_eV": 4.06, "excess_energy_eV_per_atom": 0.313, "excess_energy_per_nominal_surface_J_m2": 1.49}, "PBEsol": {"lengths_scaled_by": 0.9967, "ballistic_conductance_along": {"[110]": {"in_quanta_of_2e2_over_h": 13.1, "per_area_of_the_cross_section_per_fOhm_m2": 0.314, "the_bulk's_per_fOhm_m2": 0.576, "over_the_bulk's": 0.545, "quanta_with_the_chemical_potential_shifted_by_eV": {"-0.2": 14.4, "-0.1": 14.9, "+0.1": 12.9, "+0.2": 10.8}, "conductivity_over_the_bulk's_if_all_states_had_one_lifetime": 0.185}}, "density_of_states_at_the_chemical_potential_per_eV_and_atom_of_the_conductor": 0.596, "the_bulk's_density_of_states": 0.31, "work_function_eV": 4.05, "excess_energy_eV_per_atom": 0.323, "excess_energy_per_nominal_surface_J_m2": 1.55}, "RPBE": {"lengths_scaled_by": 1.0122, "ballistic_conductance_along": {"[110]": {"in_quanta_of_2e2_over_h": 13.1, "per_area_of_the_cross_section_per_fOhm_m2": 0.304, "the_bulk's_per_fOhm_m2": 0.562, "over_the_bulk's": 0.542, "quanta_with_the_chemical_potential_shifted_by_eV": {"-0.2": 15.2, "-0.1": 15.5, "+0.2": 10.6}, "conductivity_over_the_bulk's_if_all_states_had_one_lifetime": 0.179}}, "density_of_states_at_the_chemical_potential_per_eV_and_atom_of_the_conductor": 0.581, "the_bulk's_density_of_states": 0.328, "work_function_eV": 3.89, "excess_energy_eV_per_atom": 0.266, "excess_energy_per_nominal_surface_J_m2": 1.24}}, "agreement_on_the_conductance_per_area": {"[110]": {"range_across_methods_as_percent_of_their_mean": 5, "it_is": "below the bulk's in every method"}}, "inside_the_wire": {"about": "In r²SCAN. The shares of the conductance along [110] weigh each state by its projections on the atoms' spheres, which favour d orbitals.", "a_bond_joins_atoms_of_the_ideal_cut_within_A": 3.47, "percent_of_the_bulk's_bonds_lost": 13, "mean_change_in_a_bond's_length_percent": -0.0, "widest_distance_across_between_nuclei_A": 20.2, "percent_of_atoms_that_lost_a_bond": 42, "percent_of_the_conductance_on_those": 53}, "structure_in_r²SCAN": {"repeat_A": [[5.7793, 0.0, 0.0]], "currents'_directions": {"[110]": [1.0, 0.0, 0.0]}, "atoms_A": [["Sc", 0.0, 9.263, 13.02], ["Sc", 2.89, 6.386, 13.02], ["Al", 2.89, 9.26, 13.005], ["Al", 0.0, 6.39, 13.005], ["Al", 1.445, 7.825, 15.043], ["Al", 4.335, 7.825, 15.043], ["Al", 1.445, 7.825, 10.979], ["Al", 4.335, 7.825, 10.979], ["Al", 4.334, 10.711, 15.049], ["Al", 1.445, 10.711, 15.049], ["Al", 4.335, 4.939, 15.049], ["Al", 1.445, 4.939, 15.049], ["Al", 4.338, 10.695, 10.975], ["Al", 1.441, 10.695, 10.975], ["Al", 4.331, 4.955, 10.975], ["Al", 1.448, 4.955, 10.975], ["Sc", 0.0, 9.277, 17.064], ["Sc", 2.89, 6.373, 17.064], ["Al", 2.89, 9.279, 17.069], ["Al", 0.0, 6.371, 17.069], ["Sc", 2.89, 12.136, 13.019], ["Sc", 0.0, 3.514, 13.019], ["Al", 0.0, 12.118, 13.013], ["Al", 2.89, 3.532, 13.013], ["Sc", 0.0, 9.258, 8.942], ["Sc", 2.89, 6.392, 8.942], ["Al", 2.89, 9.258, 8.918], ["Al", 0.0, 6.392, 8.918], ["Sc", 2.89, 12.143, 17.081], ["Sc", 0.0, 3.507, 17.081], ["Al", 0.0, 12.189, 17.121], ["Al", 2.89, 3.461, 17.121], ["Al", 1.445, 7.825, 19.065], ["Al", 4.335, 7.825, 19.065], ["Al", 1.489, 13.628, 15.07], ["Al", 1.4, 2.023, 15.07], ["Al", 4.29, 13.628, 15.07], ["Al", 4.379, 2.023, 15.07], ["Sc", 2.89, 12.097, 8.955], ["Sc", 0.0, 3.553, 8.955], ["Al", 0.0, 12.155, 8.884], ["Al", 2.89, 3.495, 8.883], ["Al", 1.483, 13.603, 10.951], ["Al", 1.406, 2.047, 10.951], ["Al", 4.296, 13.603, 10.951], ["Al", 4.373, 2.047, 10.951], ["Al", 4.364, 10.761, 19.099], ["Al", 1.445, 7.825, 6.855], ["Al", 4.305, 4.889, 19.099], ["Al", 1.415, 10.761, 19.099], ["Al", 4.335, 7.825, 6.855], ["Al", 1.475, 4.889, 19.099], ["Al", 4.358, 10.725, 6.879], ["Al", 4.311, 4.925, 6.879], ["Al", 1.422, 10.725, 6.879], ["Al", 1.468, 4.925, 6.879], ["Sc", 0.0, 14.907, 13.016], ["Al", 2.89, 15.029, 13.009], ["Sc", 2.89, 0.743, 13.016], ["Al", 0.0, 0.621, 13.009], ["Sc", 0.0, 9.268, 21.068], ["Sc", 2.89, 6.382, 21.068], ["Al", 2.89, 9.226, 21.066], ["Al", 0.0, 6.424, 21.066], ["Sc", 0.0, 15.034, 17.049], ["Sc", 2.89, 0.616, 17.049], ["Al", 2.89, 15.182, 17.142], ["Al", 0.0, 0.468, 17.142], ["Al", 1.398, 13.709, 19.19], ["Al", 1.491, 1.941, 19.19], ["Al", 4.381, 13.709, 19.19], ["Al", 4.288, 1.941, 19.19], ["Sc", 0.0, 14.999, 8.963], ["Sc", 2.89, 0.651, 8.963], ["Al", 2.89, 15.136, 8.859], ["Al", 0.0, 0.514, 8.859], ["Sc", 0.0, 9.331, 4.808], ["Sc", 2.89, 6.319, 4.808], ["Al", 2.89, 9.241, 4.945], ["Al", 0.0, 6.409, 4.945], ["Al", 1.436, 13.662, 6.832], ["Al", 1.453, 1.988, 6.832], ["Al", 4.343, 13.662, 6.832], ["Al", 4.326, 1.988, 6.832], ["Al", 4.292, 16.538, 15.061], ["Al", 4.377, -0.888, 15.061], ["Al", 1.487, 16.538, 15.061], ["Al", 1.402, -0.888, 15.061], ["Sc", 2.89, 12.133, 21.099], ["Sc", 0.0, 3.517, 21.099], ["Al", 0.0, 12.285, 21.232], ["Al", 2.89, 3.365, 21.232], ["Al", 4.296, 16.508, 10.948], ["Al", 4.373, -0.858, 10.948], ["Al", 1.483, 16.508, 10.948], ["Al", 1.407, -0.858, 10.948], ["Sc", 2.89, 12.089, 4.849], ["Sc", 0.0, 3.561, 4.848], ["Al", 0.0, 12.28, 4.978], ["Al", 2.89, 3.37, 4.978], ["Al", 1.445, 7.825, 23.148], ["Al", 4.335, 7.825, 23.148], ["Sc", 2.89, 17.913, 12.989], ["Sc", 0.0, -2.263, 12.989], ["Al", 0.0, 17.873, 12.984], ["Al", 2.89, -2.223, 12.984], ["Al", 4.231, 10.613, 23.046], ["Al", 4.438, 5.037, 23.046], ["Al", 1.548, 10.613, 23.046], ["Al", 1.341, 5.037, 23.046]]}, "run_times": ["r²SCAN relaxation of a bulk crystal, in VASP, 3 runs (2 to 4 atoms): 21 to 117 s each on 16 vCPUs (AMD EPYC).", "r²SCAN bands of a bulk crystal, in VASP (4 atoms): 249 s on 32 vCPUs (Intel Xeon).", "PBEsol relaxation of a bulk crystal, in VASP, 4 runs (2 to 4 atoms): 11 to 30 s each on 16 vCPUs (AMD EPYC).", "PBEsol bands of a bulk crystal, in VASP (4 atoms): 132 s on 32 vCPUs (AMD EPYC).", "RPBE relaxation of a bulk crystal, in VASP, 4 runs (2 to 4 atoms): 11 to 34 s each on 16 vCPUs (AMD EPYC, Intel Xeon).", "RPBE bands of a bulk crystal, in VASP (4 atoms): 50 s on 32 vCPUs (AMD EPYC).", "PBEsol relaxation of a wire, in VASP, 2 runs (110 atoms): 16,788 to 22,031 s each on 32 vCPUs (Intel Xeon).", "r²SCAN relaxation of a wire, in VASP (110 atoms): 8,886 s on 32 vCPUs (AMD EPYC).", "r²SCAN single point of a wire, in VASP, 2 runs (110 atoms): 11,907 to 12,295 s each on 32 vCPUs (AMD EPYC, Intel Xeon).", "r²SCAN bands of a wire, in VASP (110 atoms): 32,708 s on 32 vCPUs (AMD EPYC).", "r²SCAN single point of a bulk crystal, in VASP, 2 runs (2 to 4 atoms): 49 to 244 s each on 16 vCPUs (AMD EPYC, Intel Xeon).", "PBEsol bands of a wire, in VASP (110 atoms): 25,564 s on 32 vCPUs (Intel Xeon).", "PBEsol single point of a bulk crystal, in VASP, 2 runs (2 to 4 atoms): 17 to 46 s each on 16 vCPUs (AMD EPYC, Intel Xeon).", "RPBE bands of a wire, in VASP (110 atoms): 32,730 s on 32 vCPUs (AMD EPYC).", "RPBE single point of a bulk crystal, in VASP, 2 runs (2 to 4 atoms): 18 to 81 s each on 16 vCPUs (AMD EPYC)."]}